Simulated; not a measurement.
{"formula": "Mg3Al2Si3O12", "space_group": "Ia-3d", "property": "self-trapping of a carrier as a small polaron", "of": {"carrier": "electron"}, "method": {"name": "r²SCAN supercell at one k-point, searched from several distortions in PBEsol, with the carrier's self-interaction avoided by taking its energy from an orbital of the distorted, neutral cell and its forces from a run with a twentieth of it", "program": "VASP 6.6.1, with our DFT code for the permittivities", "known_error": "In 34 cases in oxides and halides, of which only three were free holes, it agreed with measurement on whether a carrier traps itself."}, "notes": ["A starting distortion around a single atom was calculated for Mg and Si, and for no other element.", "The remaining notes are on the crystal's structure and ground state.", "The gap in r²SCAN is typically 20 to 30% too narrow, by our tests."], "structure": {"cell": {"a": 11.449}, "sites": [["Mg", "24c", 0.125, 0, 0.25], ["Al", "16a", 0, 0, 0], ["Si", "24d", 0.375, 0, 0.25], ["O", "96h", 0.033, 0.5506, 0.3467]], "relaxed_in": "r²SCAN", "starting_structure": "a measured one from the Crystallography Open Database"}, "values": {"trapping_energy_eV": 0.0}, "ground_state": {"method": "r²SCAN", "program": "our DFT code", "energy_above_hull_meV_per_atom": 17, "magnetic_order": "none"}, "notes_on_the_results": {"notes": ["The supercell has 80 atoms, and its images lie 9.9 Å apart. In that cell, at one mean-value k-point, away from Γ, VASP relaxed three starting distortions with PBEsol, in which none bound the electron, and then the likeliest of them with r²SCAN. In r²SCAN, at that k-point, the undistorted cell's lowest empty orbital is 63% on O, 20% on Mg and 12% on Si, counting only what lies within spheres about the atoms, which would miss much of it if it is s-like.", "No self-trapped electron was found. From the likeliest starting structure it spread too far to count as localised in both functionals, even when the forces that it exerts on the atoms were artificially increased. So the trapping energy is given as 0. A large polaron, wider than the cell, isn't ruled out."]}, "run_times": {"this_property": ["Our DFT code, r²SCAN single point (80 atoms, 3×3×3 k-mesh): 8 s on 16 vCPUs (AMD EPYC).", "Our DFT code, r²SCAN DFPT Γ-point phonons, permittivity and Born charges with their ground state (80 atoms, 3×3×3 k-mesh, further k-points of its own for the field's response): 2.5 min on 16 vCPUs (AMD EPYC).", "pydefect, finite-size charge corrections: 3 s on 4 vCPUs (AMD EPYC)."]}}